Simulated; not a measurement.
{"formula": "BaY2Se4", "space_group": "Cmcm", "property": "large polarons", "method": {"name": "r²SCAN+rVV10, by Fröhlich's model and Feynman's solution of it, from the band masses, the Born charges and the vibrations at Γ, with the response to a field in r²SCAN", "program": "dft", "known_error": "In our tests on six simple semiconductors and halides, the electrons' coupling lay within 20% of the value that follows from measurements in five (listed by Devreese, arXiv:cond-mat/0004497) and was half of it in CuCl (whose measured phonon we took from memory), and holes, edges of d or f bands and compounds of Pb, Bi or Po weren't tested."}, "notes": ["Spin–orbit coupling is left out. Where an edge is made of the levels of Se, other than s levels, it can change that carrier's mass severalfold, and the other values change with the mass.", "Masses are in electron masses, at the polar phonons' energy from each band edge, and α is the Fröhlich coupling. The model leaves out short-range forces, which can trap a carrier whatever its α.", "Here k is in the reciprocal vectors of the cell that is given.", "The remaining notes are on the crystal's structure and ground state.", "The gap in r²SCAN+rVV10 is typically 20 to 30% too narrow, by our tests."], "caution": "Some of these results are doubtful; see the notes after them.", "values": {"electron_frohlich_coupling": 1.76, "electron_polaron_binding_meV": 42, "electron_polaron_mass_m_e": 0.68, "hole_frohlich_coupling": 2.15, "hole_polaron_binding_meV": 53, "hole_polaron_mass_m_e": 1.5, "mean_longitudinal_polar_phonon_meV": 24}, "structure": {"cell": {"a": 4.185, "b": 13.632, "c": 14.139}, "sites": [["Ba", "4c", 0, 0.1102, 0.25], ["Y", "8f", 0, 0.3651, 0.0666], ["Se", "4a", 0, 0, 0], ["Se", "4c", 0, 0.4352, 0.25], ["Se", "8f", 0, 0.2681, 0.6124]], "relaxed_in": "r²SCAN+rVV10", "starting_structure": "a calculated one from the Alexandria database"}, "ground_state": {"method": "r²SCAN+rVV10", "program": "dft", "energy_above_hull_meV_per_atom": 27, "magnetic_order": "none"}, "notes_on_the_results": {"notes": ["ε∞ is 6.26 and ε₀ is 16.0, and 1/ε∞ − 1/ε₀, as a mean over directions, is 0.0972. The longitudinal polar modes that screen most lie between 11 and 31 meV.", "Electrons, at the zone-boundary point k = (0, 1, 0): the conductivity mass is 0.47, and α uses ⟨√m⟩² = 0.51. Summed over the polar modes, α is 1.76, and with a mean phonon of 23 meV the length √(ħ/2mω) is 17.8 Å. The polaron is bound by 41.9 meV, and its mass is 0.68. By direction and band, the masses run from about 0.27 to 1.0 or more, so one mass stands for them only roughly.", "Holes, at Γ: the conductivity mass is 0.96, and α uses ⟨√m⟩² = 0.81, over 2 bands. Summed over the polar modes, α is 2.15, and with a mean phonon of 24 meV the length √(ħ/2mω) is 14.0 Å. The polaron is bound by 53.0 meV, and its mass is 1.5. The bands' mixing, which is left out, would make the polaron heavier. By direction and band, the masses run from about 0.25 to 2.4 or more, so one mass stands for them only roughly.", "With so narrow a calculated gap, ε∞ and a light band's mass can be far off, and the polarons' values with them.", "The remaining notes are on the crystal's structure and ground state.", "The crystal lies 27 meV per atom above another structure of this formula, one from the Materials Project in space group Pnma."]}, "run_times": {"this_property": ["r²SCAN+rVV10 finite-difference Γ-point phonons with their ground state (14 atoms, 48 k-points): 2.2 min on 16 vCPUs (Intel Xeon).", "r²SCAN DFPT permittivity and Born charges with their ground state (14 atoms, 48 k-points, further k-points of its own for the field's response): 34 s on 16 vCPUs (AMD EPYC).", "r²SCAN+rVV10 single point with band energies, 2 runs (14 atoms, 24 k-points, bands at 56 k-points): 6 to 12 s each on 16 vCPUs.", "Together these used 49 vCPU-minutes."]}}